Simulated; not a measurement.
{"material": "amorphous B₀.₆Sm₀.₄O₁.₅ on monolayer WSe₂", "family": "amorphous insulators on monolayer channels", "design": {"channel": "WSe2", "host": "B", "guest": "Sm", "share": 0.4, "nitrogen": 0}, "what": "one periodic stack of amorphous B₀.₆Sm₀.₄O₁.₅ and monolayer WSe₂, with two interfaces", "formula": "Sm22W12B32H8O85Se24", "method": "A stack is periodic, with one perfect trigonal prismatic sheet of 12 formula units between the two faces of a film of the insulator. The film was melted and quenched alone by the learned potential PET-MAD, with every mass set to 25 u, and four hydrogens on each face, which extra anions balance (two H₂O in an oxide). Restraints kept it within 21 Å, the anions apart, and each hydrogen on an anion near its face. That potential, with D3's dispersion, laid the sheet on the film and set the stack's height. Then r²SCAN+rVV10 relaxed its atoms for up to about eight steps at Γ, and r²SCAN at one other k-point lined up the sheet and the film's middle by the potentials at their atoms. The insulator's edges are medians over 6 cells of the glass alone, which PET-MAD quenched and r²SCAN relaxed. They are from PBE0 with 1/ε∞ of exact exchange, in one snapshot of PET-MAD's zero-point and 300 K vibrations. The sheet is cut from the 2H crystal, as r²SCAN+rVV10 relaxes that. Its edges are the free sheet's in HSE06, each moved as spin–orbit coupling moves r²SCAN's. The code is our DFT code, but for the crystal, the spin–orbit shifts and the glass's ε∞, which are VASP's.", "check_against_measurements": {"summary": "This method failed its check, against 20 barriers for holes by photoemission on MoS₂ and WS₂ of one or more layers. A change of insulator was 1.31 eV off (root mean square), where 0.5 was allowed and predicting no change gives 1.28. The values were 1.0 eV off, and the worst, one each of TiO₂ and ZnO, 2.5 eV. Three changes of channel on silica were 0.95 eV off, against 0.57. Six conduction edges by internal photoemission were from 0.4 eV too low to 1.4 eV too high. These figures are from before hydrogen was tethered to the anions in the melt. The channel's gap, which the barrier for electrons subtracts, is unchecked, as are the density, the permittivity and the bonds.", "properties": {}}, "known_limit": "Where our DFT code holds a lanthanide's 4f shell in the core, it uses pslibrary's PAW files with an added f projector. That projector was set by agreement with VASP, so a repeat in VASP isn't wholly independent.", "caveats": ["The barriers rest on the dipoles of the film's faces, which the potential and the assumed amount of hydrogen set, and the standard errors leave that out. The potential feels no long-range field, and nothing keeps a film unpolarised. So a stack's barriers are for the film's middle, between faces whose own can differ by 2 eV. An insulator that is grown on a sheet may meet it quite differently, and its screening of the sheet's gap isn't included.", "A stack has a gap if r²SCAN gives it over 0.3 eV at its one k-point. The others are averaged in, and the mean is unsound if they are the majority.", "The learned potential treated Sm as Y. DFT has Sm with its 4f shell in the core, so the edges leave out any 4f levels.", "By our own rule, a cell is partly crystallised if its cations' strongest Bragg peak is over half a perfect crystal's. Glassy ones have 0.15 to 0.4 of it, and some lie between.", "The hybrid's gaps of these glasses can miss those of real films by about 2 eV either way. Silica's is 9.9 eV against a measured 8.9 (Afanas'ev and Stesmans, 2000).", "The quick quench leaves defects in some films, such as molecules of water, or silicon with under four anions."], "this_stack": {"electron_barrier_ev": 2.272, "hole_barrier_ev": 3.209, "r2scan_gap_at_one_k_point_ev": 2.289}, "mean_of_all_stacks": {"electron_barrier_ev": 2.225, "hole_barrier_ev": 3.255, "percent_with_a_gap": 100.0}, "partly_crystallised": false, "strongest_bragg_peak_of_the_cations": 0.202, "closest_pair_across_without_hydrogen": {"atoms": "Se–O", "angstrom": 2.84}, "hydrogens_on_no_anion": 0, "oxygens_with_two_or_more_hydrogens": 1, "quench_ps": 15.0, "structure_from_learned_potential": {"lattice_angstrom": [[11.424, 0.0, 0.0], [-5.712, 9.894, 0.0], [0.0, 0.0, 26.111]], "sites_fractional": [["W", 0.1736, 0.6736, 0.0643], ["Se", 0.8402, 0.3384, 0.0007], ["Se", 0.8392, 0.3392, 0.1282], ["W", 0.3415, 0.0057, 0.0655], ["Se", 0.0069, 0.6731, 0.0008], ["Se", 0.0061, 0.6715, 0.1283], ["W", 0.174, 0.1722, 0.0654], ["Se", 0.8426, 0.8414, 0.0006], ["Se", 0.8393, 0.8385, 0.1281], ["W", 0.3409, 0.5061, 0.0639], ["Se", 0.0086, 0.1727, 0.002], ["Se", 0.0066, 0.1723, 0.1288], ["W", 0.5073, 0.8399, 0.0641], ["Se", 0.1729, 0.5051, 0.0009], ["Se", 0.1731, 0.5064, 0.127], ["W", 0.5071, 0.3393, 0.0643], ["Se", 0.1751, 0.0053, 0.0025], ["Se", 0.1737, 0.0052, 0.1291], ["W", 0.6742, 0.6733, 0.0635], ["Se", 0.339, 0.3375, 0.0008], ["Se", 0.3413, 0.3403, 0.1281], ["W", 0.8405, 0.0063, 0.0647], ["Se", 0.507, 0.6731, 0.0], ["Se", 0.5082, 0.6734, 0.127], ["W", 0.6732, 0.1722, 0.0646], ["Se", 0.3405, 0.8401, 0.0007], ["Se", 0.3408, 0.8382, 0.1285], ["W", 0.8399, 0.5057, 0.0642], ["Se", 0.5065, 0.1717, 0.001], ["Se", 0.5081, 0.174, 0.1287], ["W", 0.0071, 0.8388, 0.065], ["Se", 0.6735, 0.5056, 0.0002], ["Se", 0.6733, 0.5072, 0.1272], ["W", 0.0057, 0.338, 0.0648], ["Se", 0.675, 0.0065, 0.0005], ["Se", 0.6732, 0.0057, 0.1283], ["B", 0.9233, 0.2912, 0.4888], ["Sm", 0.5775, 0.1832, 0.5232], ["B", 0.8052, 0.5698, 0.3978], ["O", 0.4825, 0.9873, 0.4902], ["B", 0.6216, 0.3446, 0.4225], ["Sm", 0.0744, 0.8966, 0.3624], ["Sm", 0.9003, 0.7882, 0.4968], ["Sm", 0.2097, 0.416, 0.5119], ["O", 0.5614, 0.5056, 0.6588], ["O", 0.1846, 0.5545, 0.677], ["O", 0.3169, 0.6261, 0.7983], ["O", 0.7251, 0.4468, 0.2409], ["Sm", 0.6582, 0.7008, 0.7155], ["B", 0.8419, 0.1009, 0.6171], ["Sm", 0.7577, 0.4767, 0.6337], ["O", 0.8527, 0.9218, 0.4459], ["O", 0.8963, 0.6887, 0.7868], ["O", 0.8305, 0.1607, 0.8265], ["O", 0.8711, 0.7046, 0.4083], ["Sm", 0.4585, 0.4715, 0.425], ["O", 0.2228, 0.1191, 0.6523], ["B", 0.4884, 0.868, 0.3651], ["O", 0.6197, 0.0631, 0.6776], ["O", 0.0547, 0.5904, 0.4233], ["O", 0.689, 0.9407, 0.8555], ["O", 0.6337, 0.2378, 0.4369], ["O", 0.2463, 0.9995, 0.8157], ["O", 0.5301, 0.7983, 0.7584], ["O", 0.0401, 0.095, 0.8227], ["O", 0.9895, 0.2227, 0.4743], ["O", 0.9165, 0.4746, 0.5817], ["B", 0.5177, 0.6967, 0.4805], ["B", 0.61, 0.0563, 0.6237], ["O", 0.713, 0.4793, 0.435], ["O", 0.175, 0.9083, 0.7131], ["B", 0.7601, 0.1455, 0.6961], ["O", 0.8466, 0.2005, 0.6535], ["O", 0.602, 0.3683, 0.57], ["O", 0.548, 0.2989, 0.6777], ["Sm", 0.3386, 0.6959, 0.618], ["Sm", 0.0111, 0.2329, 0.7745], ["O", 0.9399, 0.1685, 0.5778], ["O", 0.8515, 0.8193, 0.8412], ["O", 0.2828, 0.0596, 0.3341], ["O", 0.7935, 0.2248, 0.5034], ["B", 0.2167, 0.0082, 0.4807], ["B", 0.795, 0.7094, 0.8089], ["O", 0.2658, 0.2831, 0.4531], ["O", 0.5238, 0.6793, 0.634], ["O", 0.0146, 0.4318, 0.4895], ["O", 0.5051, 0.5159, 0.5713], ["O", 0.8807, 0.9163, 0.5499], ["B", 0.2067, 0.4892, 0.7951], ["B", 0.2508, 0.7554, 0.329], ["O", 0.3957, 0.3535, 0.7201], ["O", 0.6153, 0.6753, 0.4593], ["O", 0.208, 0.5059, 0.58], ["O", 0.5068, 0.3155, 0.3956], ["O", 0.369, 0.7996, 0.5479], ["Sm", 0.0338, 0.3849, 0.6284], ["B", 0.022, 0.087, 0.8744], ["O", 0.0503, 0.0882, 0.345], ["O", 0.3678, 0.8648, 0.3494], ["O", 0.9596, 0.3214, 0.3689], ["B", 0.4594, 0.8703, 0.5124], ["O", 0.8703, 0.0046, 0.6462], ["O", 0.1329, 0.6892, 0.7309], ["Sm", 0.0756, 0.0759, 0.584], ["O", 0.8559, 0.8848, 0.7232], ["O", 0.8117, 0.0244, 0.3427], ["O", 0.9766, 0.6164, 0.5041], ["O", 0.4343, 0.5738, 0.7358], ["O", 0.0997, 0.1246, 0.7274], ["O", 0.1364, 0.4152, 0.841], ["O", 0.5792, 0.5703, 0.3522], ["O", 0.4461, 0.9936, 0.843], ["O", 0.339, 0.1313, 0.4914], ["Sm", 0.5984, 0.3932, 0.3138], ["B", 0.3561, 0.4365, 0.7427], ["O", 0.4409, 0.0495, 0.7602], ["Sm", 0.3968, 0.5635, 0.3154], ["O", 0.5559, 0.8274, 0.4968], ["O", 0.1271, 0.2612, 0.655], ["B", 0.9159, 0.5724, 0.5526], ["O", 0.906, 0.0731, 0.8956], ["Sm", 0.799, 0.0149, 0.508], ["B", 0.8399, 0.5843, 0.7497], ["B", 0.5249, 0.5682, 0.6195], ["O", 0.117, 0.9541, 0.5158], ["B", 0.806, 0.0583, 0.8603], ["O", 0.8213, 0.46, 0.7638], ["O", 0.1197, 0.0905, 0.9059], ["B", 0.8394, 0.4575, 0.2476], ["O", 0.9506, 0.4667, 0.2589], ["B", 0.4976, 0.3788, 0.6859], ["O", 0.6997, 0.0337, 0.5951], ["O", 0.3034, 0.8363, 0.6681], ["B", 0.2021, 0.8084, 0.7032], ["O", 0.4662, 0.3677, 0.5025], ["B", 0.1556, 0.1736, 0.6798], ["Sm", 0.0578, 0.9394, 0.7734], ["O", 0.5167, 0.0804, 0.6024], ["O", 0.5682, 0.981, 0.3924], ["Sm", 0.0991, 0.2548, 0.3963], ["Sm", 0.7449, 0.1701, 0.3658], ["B", 0.5266, 0.4165, 0.5496], ["Sm", 0.0219, 0.524, 0.3437], ["Sm", 0.4284, 0.0771, 0.3951], ["O", 0.8024, 0.0581, 0.7257], ["O", 0.8156, 0.5115, 0.3533], ["Sm", 0.7178, 0.792, 0.3841], ["O", 0.2395, 0.2461, 0.5416], ["B", 0.4258, 0.6733, 0.767], ["O", 0.7707, 0.2401, 0.736], ["O", 0.8892, 0.4305, 0.6818], ["B", 0.8276, 0.3774, 0.7269], ["Sm", 0.385, 0.0674, 0.6786], ["B", 0.9152, 0.0007, 0.3342], ["O", 0.3877, 0.5908, 0.4791], ["O", 0.8849, 0.8689, 0.3251], ["O", 0.2825, 0.437, 0.3751], ["O", 0.2063, 0.9607, 0.4317], ["O", 0.5987, 0.2038, 0.3292], ["O", 0.5166, 0.7701, 0.3541], ["O", 0.4087, 0.3734, 0.2807], ["O", 0.3327, 0.525, 0.2295], ["Sm", 0.62, 0.012, 0.7894], ["B", 0.1381, 0.5742, 0.7216], ["B", 0.0163, 0.5489, 0.4702], ["B", 0.8503, 0.9845, 0.6977], ["O", 0.0967, 0.4769, 0.7604], ["O", 0.2472, 0.3914, 0.773], ["O", 0.6684, 0.6418, 0.7926], ["O", 0.1344, 0.761, 0.3278], ["B", 0.3666, 0.015, 0.8047], ["O", 0.8479, 0.6361, 0.5686], ["O", 0.7967, 0.607, 0.7044], ["O", 0.245, 0.6379, 0.3159], ["B", 0.3164, 0.2485, 0.4981], ["H", 0.3138, 0.049, 0.3012], ["H", 0.3293, 0.2876, 0.2881], ["H", 0.3444, 0.4505, 0.2182], ["H", 0.2736, 0.5348, 0.2053], ["H", 0.0797, 0.448, 0.8545], ["H", 0.189, 0.0886, 0.8851], ["H", 0.7856, 0.8478, 0.8501], ["H", 0.4009, 0.953, 0.8745]]}, "structure_after_r2scan": {"lattice_angstrom": [[11.424, 0.0, 0.0], [-5.712, 9.894, 0.0], [0.0, 0.0, 26.111]], "sites_fractional": [["W", 0.225, 0.7232, 0.0635], ["Se", 0.8915, 0.3872, 1.0], ["Se", 0.8932, 0.3887, 0.1278], ["W", 0.3942, 0.0553, 0.0653], ["Se", 0.0582, 0.7224, 0.9996], ["Se", 0.0586, 0.7213, 0.1281], ["W", 0.2256, 0.2211, 0.0644], ["Se", 0.8924, 0.8881, 0.0001], ["Se", 0.8919, 0.888, 0.1282], ["W", 0.3933, 0.5553, 0.0635], ["Se", 0.0596, 0.2211, 0.0002], ["Se", 0.0585, 0.2211, 0.1281], ["W", 0.5589, 0.8875, 0.0642], ["Se", 0.2254, 0.5551, 0.9998], ["Se", 0.2252, 0.5567, 0.1259], ["W", 0.5594, 0.3878, 0.0643], ["Se", 0.2288, 0.0547, 0.0017], ["Se", 0.2256, 0.0545, 0.1287], ["W", 0.7255, 0.7219, 0.0639], ["Se", 0.3923, 0.3872, 0.0001], ["Se", 0.3927, 0.3887, 0.1277], ["W", 0.8925, 0.0547, 0.064], ["Se", 0.5594, 0.722, 0.9996], ["Se", 0.5588, 0.7208, 0.1281], ["W", 0.7253, 0.2212, 0.0645], ["Se", 0.3934, 0.8899, 0.0002], ["Se", 0.3922, 0.887, 0.1284], ["W", 0.8926, 0.5551, 0.0639], ["Se", 0.559, 0.221, 0.0005], ["Se", 0.56, 0.2223, 0.129], ["W", 0.0587, 0.8879, 0.0643], ["Se", 0.7253, 0.5547, 0.0], ["Se", 0.7262, 0.5561, 0.1276], ["W", 0.0582, 0.387, 0.0636], ["Se", 0.7254, 0.0547, 0.0004], ["Se", 0.7257, 0.0542, 0.1282], ["B", 0.9248, 0.3022, 0.4913], ["Sm", 0.5708, 0.1842, 0.5211], ["B", 0.7942, 0.554, 0.393], ["O", 0.5338, 0.9849, 0.4959], ["B", 0.6194, 0.3267, 0.416], ["Sm", 0.0572, 0.8736, 0.3553], ["Sm", 0.8687, 0.7716, 0.4909], ["Sm", 0.2079, 0.4052, 0.5145], ["O", 0.546, 0.4993, 0.658], ["O", 0.1777, 0.5638, 0.6807], ["O", 0.3136, 0.6272, 0.8031], ["O", 0.7338, 0.42, 0.2324], ["Sm", 0.6432, 0.7011, 0.7141], ["B", 0.8315, 0.0962, 0.6187], ["Sm", 0.7562, 0.4804, 0.6371], ["O", 0.8435, 0.9329, 0.4362], ["O", 0.8608, 0.6654, 0.7963], ["O", 0.8227, 0.1569, 0.8303], ["O", 0.8519, 0.6895, 0.4016], ["Sm", 0.4514, 0.4524, 0.4213], ["O", 0.2055, 0.1287, 0.6545], ["B", 0.4729, 0.8482, 0.3548], ["O", 0.6059, 0.0543, 0.679], ["O", 0.0479, 0.595, 0.4229], ["O", 0.6773, 0.9374, 0.8602], ["O", 0.6314, 0.2197, 0.4295], ["O", 0.2294, 0.9812, 0.8248], ["O", 0.516, 0.7969, 0.7575], ["O", 0.0239, 0.0825, 0.8286], ["O", 0.9849, 0.2256, 0.4795], ["O", 0.9323, 0.4963, 0.5858], ["B", 0.5194, 0.6773, 0.4824], ["B", 0.5986, 0.0529, 0.6248], ["O", 0.7048, 0.4623, 0.4306], ["O", 0.1559, 0.9043, 0.7141], ["B", 0.7463, 0.1361, 0.6977], ["O", 0.8324, 0.1937, 0.6554], ["O", 0.5978, 0.3665, 0.5741], ["O", 0.545, 0.3018, 0.6828], ["Sm", 0.3344, 0.7018, 0.6189], ["Sm", 0.0085, 0.2293, 0.7755], ["O", 0.9361, 0.1648, 0.5816], ["O", 0.818, 0.8038, 0.8473], ["O", 0.2668, 0.0477, 0.3251], ["O", 0.7973, 0.2474, 0.5082], ["B", 0.2009, 0.9896, 0.4767], ["B", 0.7612, 0.6954, 0.8145], ["O", 0.2596, 0.2593, 0.4533], ["O", 0.5193, 0.6752, 0.6288], ["O", 0.0215, 0.4417, 0.4894], ["O", 0.4802, 0.4941, 0.5702], ["O", 0.8555, 0.9071, 0.5454], ["B", 0.2025, 0.4899, 0.8004], ["B", 0.237, 0.7381, 0.3181], ["O", 0.3913, 0.3559, 0.724], ["O", 0.6195, 0.6624, 0.4591], ["O", 0.2134, 0.4975, 0.5853], ["O", 0.5044, 0.2993, 0.389], ["O", 0.3578, 0.7937, 0.5422], ["Sm", 0.0283, 0.3841, 0.6339], ["B", 0.0033, 0.0701, 0.8801], ["O", 0.0288, 0.066, 0.334], ["O", 0.3545, 0.8482, 0.3386], ["O", 0.9429, 0.2933, 0.3761], ["B", 0.471, 0.857, 0.5154], ["O", 0.8566, 0.9958, 0.6471], ["O", 0.1243, 0.6917, 0.7372], ["Sm", 0.0566, 0.0504, 0.5826], ["O", 0.8508, 0.8815, 0.7242], ["O", 0.7916, 0.9978, 0.3205], ["O", 0.9683, 0.6172, 0.504], ["O", 0.4122, 0.5725, 0.7333], ["O", 0.1011, 0.1099, 0.7368], ["O", 0.1309, 0.4178, 0.8459], ["O", 0.5656, 0.5519, 0.3462], ["O", 0.4398, 0.9984, 0.8504], ["O", 0.3282, 0.1051, 0.4907], ["Sm", 0.5915, 0.3813, 0.3033], ["B", 0.3469, 0.4367, 0.7456], ["O", 0.4221, 0.0455, 0.7668], ["Sm", 0.3709, 0.5293, 0.3075], ["O", 0.556, 0.7985, 0.506], ["O", 0.1057, 0.2658, 0.6798], ["B", 0.9178, 0.5822, 0.5544], ["O", 0.893, 0.0687, 0.9011], ["Sm", 0.7764, 0.0184, 0.5044], ["B", 0.8131, 0.5676, 0.7573], ["B", 0.5093, 0.5571, 0.6173], ["O", 0.0968, 0.9395, 0.5102], ["B", 0.7957, 0.0552, 0.8648], ["O", 0.7965, 0.4426, 0.7689], ["O", 0.091, 0.0533, 0.9109], ["B", 0.8234, 0.3944, 0.2472], ["O", 0.9043, 0.3669, 0.2702], ["B", 0.4903, 0.379, 0.6888], ["O", 0.6902, 0.0316, 0.5962], ["O", 0.2902, 0.8361, 0.672], ["B", 0.1883, 0.8071, 0.7068], ["O", 0.4621, 0.3417, 0.5037], ["B", 0.1413, 0.1695, 0.6897], ["Sm", 0.0367, 0.917, 0.7823], ["O", 0.5044, 0.0756, 0.6035], ["O", 0.5596, 0.962, 0.3811], ["Sm", 0.0781, 0.2142, 0.3984], ["Sm", 0.7393, 0.1534, 0.345], ["B", 0.5145, 0.4008, 0.5513], ["Sm", 0.0178, 0.4992, 0.3459], ["Sm", 0.4181, 0.0624, 0.3855], ["O", 0.7897, 0.0491, 0.7266], ["O", 0.8097, 0.4947, 0.3497], ["Sm", 0.7024, 0.7825, 0.3751], ["O", 0.2347, 0.2247, 0.5423], ["B", 0.4128, 0.6721, 0.7677], ["O", 0.7544, 0.2283, 0.7383], ["O", 0.8816, 0.4261, 0.6884], ["B", 0.8112, 0.3664, 0.7315], ["Sm", 0.3709, 0.07, 0.6835], ["B", 0.8986, 0.9763, 0.3189], ["O", 0.3886, 0.5764, 0.477], ["O", 0.8676, 0.8427, 0.314], ["O", 0.2607, 0.4126, 0.3737], ["O", 0.1933, 0.9472, 0.4271], ["O", 0.5731, 0.1811, 0.3176], ["O", 0.4936, 0.7446, 0.3459], ["O", 0.3898, 0.3435, 0.2741], ["O", 0.2371, 0.4362, 0.2319], ["Sm", 0.6087, 0.0127, 0.7928], ["B", 0.1322, 0.578, 0.7265], ["B", 0.0139, 0.5539, 0.4705], ["B", 0.8399, 0.9782, 0.6989], ["O", 0.0956, 0.4791, 0.7641], ["O", 0.2469, 0.3925, 0.7803], ["O", 0.6383, 0.6354, 0.7941], ["O", 0.1206, 0.7418, 0.3171], ["B", 0.3532, 0.0084, 0.8126], ["O", 0.8434, 0.6402, 0.5694], ["O", 0.7783, 0.5976, 0.7115], ["O", 0.2302, 0.6194, 0.3064], ["B", 0.3087, 0.2254, 0.4983], ["H", 0.2967, 0.0368, 0.2919], ["H", 0.3195, 0.2512, 0.2806], ["H", 0.2682, 0.3857, 0.2119], ["H", 0.2024, 0.4766, 0.2082], ["H", 0.0737, 0.4503, 0.8592], ["H", 0.1602, 0.0505, 0.8903], ["H", 0.7552, 0.8376, 0.8558], ["H", 0.399, 0.9613, 0.883]]}, "definitions": "The barrier for holes is the channel's valence edge less the insulator's, and that for electrons is the insulator's conduction edge less the channel's. By our own rule, the glass's valence edge passes over one filled level for every 20 anions, which in oxides usually puts it 0.2 to 0.7 eV under the highest, and with nitrogen can put it further. Its conduction edge passes over up to as many empty levels that are spread over fewer than ten atoms.", "run_times": ["r²SCAN and HSE06 on the channel in our DFT code, 2 runs (3 to 12 atoms): 24 to 45 s each on 16 vCPUs (AMD EPYC, Intel Xeon).", "melt, quench and vibrations of the glass with PET-MAD, 6 runs (115 atoms): 2,542 to 2,805 s each on 4 vCPUs (AMD EPYC).", "r²SCAN relaxation of the glass in our DFT code, 6 runs (115 atoms): 253 to 701 s each on 16 vCPUs (AMD EPYC, Intel Xeon).", "levels of the glass in our DFT code, once with HSE06 and twice with dielectric-dependent PBE0, 6 runs (115 atoms): 222 to 507 s each on 16 vCPUs (AMD EPYC, Intel Xeon).", "melt and quench of the film with PET-MAD, 16 runs (147 atoms): 1,626 to 2,981 s each on 4 vCPUs (AMD EPYC).", "relaxation of the sheet on the film with PET-MAD and D3, 16 runs (183 atoms): 457 to 768 s each on 4 vCPUs (AMD EPYC).", "r²SCAN+rVV10 relaxation of the stack in our DFT code, 16 runs (183 atoms): 88 to 187 s each on 16 vCPUs (AMD EPYC, Intel Xeon)."]}